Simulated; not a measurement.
{"formula": "NaPt2Se3", "space_group": "P6_3mc", "property": "effective masses", "method": {"name": "r²SCAN without spin–orbit coupling or phonons, as the bare bands' conductivity masses, averaged over each edge's carriers at 300 K", "program": "The DFT code and BoltzTraP2 26.3.1", "known_error": "In our tests against HSE06 with spin–orbit coupling, r²SCAN's mean masses were 8% off for the electrons of 12 semiconductors and 13% off for the holes of nine, which were mostly too light."}, "notes": ["A carrier's mass is the harmonic mean over directions.", "The distance to the next band is the least at one k-point, among the states within 0.1 eV of the edge.", "Spin–orbit coupling on its heavy atoms can change the masses markedly.", "Coordinates of k are in the reciprocal axes of the conventional cell.", "The remaining notes are on the crystal's structure and ground state.", "The gap in r²SCAN is typically 20 to 30% too narrow, by our tests.", "With spin–orbit coupling a gap in r²SCAN is usually too narrow, so it needn't be nearer the real one than the gap without."], "caution": "The crystal's structure or ground state is in some doubt; see the notes after the results.", "structure": {"cell": {"a": 7.418, "c": 11.555}, "sites": [["Na", "2a", 0, 0, 0], ["Na", "2b", "1/3", "2/3", 0.1216], ["Pt", "2b", "1/3", "2/3", 0.8066], ["Pt", "6c", 0.1659, 0.8341, 0.314], ["Se", "6c", 0.16, 0.84, 0.7034], ["Se", "6c", 0.4988, 0.5012, 0.4194]], "relaxed_in": "r²SCAN", "starting_structure": "a calculated one from the Materials Project"}, "values": {"electron_mass_mₑ": 0.49, "electron_masses_by_direction_mₑ": {"in the ab plane": 0.37, "along c": 1.4}, "electron_density_of_states_mass_mₑ": 1.2, "effective_density_of_conduction_states_at_300_K_per_cm3": 3.4e+19, "conduction_bottom_at": "M", "distance_to_the_next_conduction_band_eV": 0.05, "hole_mass_mₑ": 2.6, "hole_masses_by_direction_mₑ": {"in the ab plane": 1.9, "along c": 8.8}, "hole_density_of_states_mass_mₑ": 10, "effective_density_of_valence_states_at_300_K_per_cm3": 8e+20, "valence_top_at": "near k = (0.25, 0.2, 0)", "distance_to_the_next_valence_band_eV": 0.0}, "ground_state": {"method": "r²SCAN", "program": "dft", "energy_above_hull_meV_per_atom": 0, "magnetic_order": "none"}, "notes_on_the_results": {"notes": ["The remaining notes are on the crystal's structure and ground state.", "The ground state's band edges weren't searched for again with spin–orbit coupling, so its gap with that may be too wide."]}, "run_times": {"this_property": ["r²SCAN single point with band energies, 6 runs (24 atoms, 18 k-points): from 17 s (bands at 21 k-points) to 3.5 min (bands at 320 k-points) on 16 vCPUs, summing to 11 min.", "r²SCAN single point with band energies (24 atoms, 18 k-points, bands at 1 k-point): 27 s on 4 vCPUs (AMD EPYC).", "BoltzTraP2, band interpolation and Boltzmann transport (24 atoms, 14 bands, 368 irreducible k-points): 11 s on 4 vCPUs (AMD EPYC).", "Together these used 2.9 vCPU-hours."]}}